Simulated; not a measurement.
{"formula": "ScGaO3", "space_group": "C2/c", "property": "orbital make-up of the electronic states", "method": {"name": "r²SCAN, with Löwdin's projections of the states", "program": "our DFT code", "known_error": "In our tests on 61 crystals, our DFT code and VASP agreed within 0.05 eV on a centre and 1 point on a share nine times in ten, but another choice of orbitals often changes a share by 10 to 60% of itself, and typically moves a centre by 0.1 eV, or by 0.3 for an early metal's d and 0.7 for a metal's p."}, "notes": ["Our DFT code projects the states on free atoms' orbitals, made orthogonal by Löwdin's method, and our own script averages over energy, so counts and shares are approximate.", "A shell's centre is the mean energy of the middle 80% of its filled states, over all its element's atoms, and its marks are the means around their 10% and 90% points. Its count includes its share of the bonds, so a formally empty shell has one too.", "What a shell has below the lowest energy that is counted, as in the 2s bands of N, O and F, is left out, so its count can be short.", "Energies are from the valence-band top, and states are counted down to −12 eV, or −17 for Ga 4s. A shell may have gaps between its marks, so its centre is a mean and needn't be a level. Weight in a distant band can pull a mark far out, and the centre too.", "The shares of the highest filled and the lowest empty state are means over any states that are degenerate with them. Those within 0.3 eV can differ, since a flatter band nearby can outweigh that state.", "The d shell of Sc is wide enough to take in part of the neighbours' states, so its weight in the filled states can be too high.", "The remaining notes are on the crystal's structure and ground state.", "The gap in r²SCAN is typically 20 to 30% too narrow, by our tests."], "caution": "Some of these results are doubtful; see the notes after them.", "values": {"filled_shells": {"Sc 3d": {"electrons_per_atom": 1.1, "centre_eV": -2.66, "lower_mark_eV": -4.6, "upper_mark_eV": -1.2}, "Ga 4s": {"electrons_per_atom": 0.5, "centre_eV": -5.51, "lower_mark_eV": -6.1, "upper_mark_eV": -4.0}, "Ga 4p": {"electrons_per_atom": 0.7, "centre_eV": -3.36, "lower_mark_eV": -4.5, "upper_mark_eV": -1.9}, "O 2p": {"electrons_per_atom": 5.0, "centre_eV": -2.22, "lower_mark_eV": -4.6, "upper_mark_eV": -0.7}}, "shares_within_0.3_eV_of_the_valence_band_top_percent": {"O 2p": 96, "Sc 3d": 2, "the rest": 2}, "shares_within_0.3_eV_of_the_conduction_band_bottom_percent": {"Ga 4s": 32, "Sc 3d": 17, "O 2p": 9, "Ga 4p": 3, "the rest": 40}, "shares_of_the_highest_filled_state_percent": {"O 2p": 97, "Sc 3d": 1, "the rest": 1}, "shares_of_the_lowest_empty_state_percent": {"Ga 4s": 33, "O 2p": 8, "Sc 3d": 6, "Ga 4p": 1, "the rest": 51}}, "structure": {"cell": {"a": 9.753, "b": 9.09, "c": 5.386, "beta": 100.11}, "sites": [["Sc", "4e", 0, 0.0962, 0.25], ["Sc", "4e", 0, 0.7189, 0.25], ["Ga", "8f", 0.1952, 0.4077, 0.3], ["O", "8f", 0.1113, 0.0919, 0.6246], ["O", "8f", 0.1132, 0.2548, 0.1121], ["O", "8f", 0.1381, 0.4243, 0.6118]], "relaxed_in": "r²SCAN", "starting_structure": "a calculated one from the Alexandria database"}, "ground_state": {"method": "r²SCAN", "program": "our DFT code", "energy_above_hull_meV_per_atom": 7, "magnetic_order": "none"}, "notes_on_the_results": {"notes": ["The rest of the states lies in shells that aren't named, such as most elements' outer s, or in no orbital, as between the atoms. At the conduction-band bottom it is so large that the named shells are a poor description. Most metals' empty p shells aren't projected on, so their neighbours' counts and shares take in part of that weight.", "The remaining notes are on the crystal's structure and ground state.", "The crystal lies 7 meV per atom above another structure of this formula, one from the Materials Project in space group P6_3cm."]}, "run_times": {"this_property": ["Our DFT code, r²SCAN single point with density of states (20 atoms, 80 k-points, 891-point k-mesh for the density of states): 29 s on 16 vCPUs (AMD EPYC)."]}}